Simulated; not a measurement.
{"formula": "C15H14Cl2FNO3", "space_group": "P-1", "property": "spin–orbit splittings at the band edges", "method": {"name": "r²SCAN with spin–orbit coupling", "program": "dft", "known_error": "In our tests on 11 semiconductors with no atom heavier than tellurium, r²SCAN's split-off energies were typically 5% under the measured ones (in Carrier and Wei, arXiv:cond-mat/0403409), while its gaps are usually too narrow, and its spin splittings have had only one test against measurement (Sakano et al., arXiv:1205.3005)."}, "notes": ["The bands, and so the gap, were made self-consistent with spin–orbit coupling, with no atom moved.", "The crystal has an inversion, which with time reversal keeps every level twofold, so no band's spins are split.", "Coordinates of k are in the reciprocal axes of the conventional cell.", "The remaining notes are on the crystal's structure and ground state.", "In a crystal of molecules, the gap in r²SCAN+rVV10 was typically 35 to 45% narrower than by G₀W₀ in our tests."], "structure": {"cell": {"a": 8.572, "b": 9.806, "c": 9.722, "alpha": 112.24, "beta": 97.8, "gamma": 95.61}, "sites": [["C", "2i", 0.0503, 0.0868, 0.2003], ["C", "2i", 0.0794, 0.4584, 0.7784], ["C", "2i", 0.1095, 0.6124, 0.8409], ["C", "2i", 0.1182, 0.3766, 0.6394], ["C", "2i", 0.1224, 0.9603, 0.8488], ["C", "2i", 0.1848, 0.4511, 0.5599], ["C", "2i", 0.1771, 0.6889, 0.763], ["C", "2i", 0.183, 0.1131, 0.9046], ["C", "2i", 0.2137, 0.6062, 0.6231], ["C", "2i", 0.23, 0.8552, 0.8386], ["C", "2i", 0.2999, 0.018, 0.2583], ["C", "2i", 0.2965, 0.4421, 0.1081], ["C", "2i", 0.3651, 0.8781, 0.248], ["C", "2i", 0.3881, 0.3322, 0.0133], ["C", "2i", 0.4534, 0.4191, 0.1784], ["H", "2i", 0.0791, 0.6727, 0.9499], ["H", "2i", 0.1006, 0.1893, 0.9019], ["H", "2i", 0.1921, 0.3976, 0.1381], ["H", "2i", 0.2123, 0.3884, 0.4502], ["H", "2i", 0.2889, 0.5432, 0.0889], ["H", "2i", 0.3054, 0.824, 0.3107], ["H", "2i", 0.3224, 0.1019, 0.3743], ["H", "2i", 0.3482, 0.7994, 0.1302], ["H", "2i", 0.3502, 0.0681, 0.188], ["H", "2i", 0.4135, 0.1068, 0.9682], ["H", "2i", 0.447, 0.3614, 0.9338], ["H", "2i", 0.4482, 0.358, 0.2503], ["H", "2i", 0.4423, 0.4963, 0.7905], ["H", "2i", 0.4929, 0.9059, 0.2948], ["O", "2i", 0.1209, 0.2121, 0.2314], ["O", "2i", 0.1287, 0.976, 0.2066], ["O", "2i", 0.3757, 0.8955, 0.8884], ["N", "2i", 0.3327, 0.1751, 0.9611], ["Cl", "2i", 0.0855, 0.1842, 0.5709], ["Cl", "2i", 0.3012, 0.6965, 0.5228], ["F", "2i", 0.0098, 0.3856, 0.8522]], "relaxed_in": "r²SCAN+rVV10", "starting_structure": "a measured one from the Crystallography Open Database"}, "values": {"r²SCAN_gap_without_the_coupling_eV": 3.45, "r²SCAN_gap_with_the_coupling_eV": 3.45, "valence_top_at": "zone-boundary point k = (0.5, −0.5, 0)", "conduction_bottom_at": "zone-boundary point k = (0, 0.5, 0)", "valence_spin_splitting_meV": 0, "valence_spin_splitting_coefficient_α_eV_Å": 0, "conduction_spin_splitting_meV": 0, "conduction_spin_splitting_coefficient_α_eV_Å": 0}, "ground_state": {"method": "r²SCAN+rVV10", "program": "dft", "energy_above_hull_meV_per_atom": 298, "magnetic_order": "none"}, "notes_on_the_results": {"notes": ["Without the coupling, neither edge is a threefold level that lies clear of the other bands, so no split-off energy is given.", "The remaining notes are on the crystal's structure and ground state.", "Its volume ends 5% smaller than in the measured structure from which it began. The calculation leaves out thermal and zero-point expansion."]}, "run_times": {"this_property": ["r²SCAN single point, 2 runs (72 atoms): 6 s (18 k-points) and 15 s (60 k-points) on 16 vCPUs (AMD EPYC).", "r²SCAN single point with band energies, 2 runs (72 atoms, 18 k-points): 12 s (bands at 30 k-points) and 21 s (bands at 70 k-points) on 16 vCPUs (AMD EPYC).", "r²SCAN+SOC single point with band energies (72 atoms, 18 k-points, with a search for the band edges over many further k-points): 23 s on 16 vCPUs (AMD EPYC).", "Together these used 21 vCPU-minutes."]}}